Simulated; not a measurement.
{"material": "amorphous Si₀.₇Sc₀.₃O₁.₈₅ on GaN", "family": "amorphous insulators on GaN and silicon carbide", "design": {"channel": "GaN", "host": "Si", "guest": "Sc", "share": 0.3, "nitrogen": 0}, "what": "one cell of amorphous Si₀.₇Sc₀.₃O₁.₈₅", "formula": "Sc12O74Si28", "method": "Quenched from the melt with the learned potential PET-MAD, which also gave the vibrations, and relaxed with its cell in r²SCAN (our DFT code). The gap with vibrations is from one snapshot, so its difference from the gap at rest is noisy. A gap is at Γ. It passes over one filled level for every 20 anions, and up to as many empty ones that are spread over fewer than ten atoms. The optical permittivity is from r²SCAN in VASP.", "check_against_measurements": {"summary": "Barriers for holes were compared with 18 photoemission values from three groups, mostly of simple oxides on GaN. A change of insulator within one group's values was 0.63 eV off, against 1.03 eV for predicting no change, but among the metal oxides alone it was hardly better than predicting no change. Barriers for electrons failed the same check (1.6 eV off, no better than no change), and oxynitrides, the interface's own dipole and the other properties are unchecked.", "properties": {"barrier for holes": {"bar": "missed, with an error in a change of 0.63 eV, where 0.5 was allowed and predicting no change gives 1.03", "least_change_taken_as_resolved": "0.65 eV"}}, "failed": {"barrier for electrons": "an error in a change of 1.63 eV, against a bar of 0.50 and 1.60 for predicting no change"}}, "known_limit": "Against 12 measured cases on GaN and SiC, ten of this method's conduction edges were within about 0.8 eV, as often high as low. MgO's was about 3 eV too low, and that of an oxide of Al and Ti 1.5 eV too high. So a change in the barrier for electrons between insulators was no better than predicting none.", "caveats": ["By our own rule, a cell is partly crystallised if its cations' strongest Bragg peak is over half a perfect crystal's. Glassy ones have 0.15 to 0.4 of it, and some lie between.", "The hybrid's gaps of these glasses can miss those of real films by about 2 eV either way. Silica's is 9.9 eV against a measured 8.9 (Afanas'ev and Stesmans, 2000), and MgO's barriers on GaN are 2.3 eV for holes and 0.1 for electrons, against a measured 1.2 and 2.8 (Supardan and colleagues, 2019)."], "quench_ps": 13.8, "partly_crystallised": false, "density_g_cm3": 2.682, "optical_permittivity_zz": 2.632, "gap_ev": {"r2scan": 4.992, "hse06": 6.327, "dielectric_dependent_pbe0": 8.396, "dielectric_dependent_pbe0_with_vibrations": 8.046}, "cations": {"Sc": {"anions_around": 5.75, "median_bond_angstrom": 2.138}, "Si": {"anions_around": 4.0, "median_bond_angstrom": 1.624}}, "largest_force_left_ev_angstrom": 0.029, "structure_from_learned_potential": {"lattice_angstrom": [[11.711, 0.0, 0.0], [0.0, 11.711, 0.0], [0.0, 0.0, 11.711]], "sites_fractional": [["O", 0.1913, 0.573, 0.3015], ["O", 0.2289, 0.0495, 0.3409], ["O", 0.1213, 0.7758, 0.7123], ["O", 0.4624, 0.8043, 0.6292], ["Si", 0.4377, 0.6733, 0.6704], ["Si", 0.9882, 0.0178, 0.608], ["Sc", 0.2335, 0.9687, 0.7328], ["Si", 0.1033, 0.9564, 0.0063], ["O", 0.4553, 0.0138, 0.1737], ["O", 0.9466, 0.6671, 0.6024], ["O", 0.0466, 0.0804, 0.9761], ["Si", 0.9819, 0.7718, 0.6835], ["O", 0.4658, 0.9102, 0.3664], ["O", 0.021, 0.4152, 0.2625], ["O", 0.6221, 0.83, 0.7816], ["Si", 0.7789, 0.6432, 0.1546], ["Sc", 0.7244, 0.4464, 0.3425], ["O", 0.222, 0.7019, 0.1072], ["O", 0.2953, 0.3582, 0.6218], ["Sc", 0.8687, 0.0164, 0.9865], ["O", 0.4888, 0.1969, 0.8043], ["Si", 0.0785, 0.3079, 0.3212], ["O", 0.5533, 0.8262, 0.996], ["Si", 0.7264, 0.4684, 0.9697], ["O", 0.2235, 0.6567, 0.8759], ["O", 0.6142, 0.0217, 0.8806], ["Si", 0.2452, 0.1424, 0.2383], ["O", 0.6822, 0.4032, 0.085], ["O", 0.6445, 0.6813, 0.1621], ["O", 0.5327, 0.128, 0.3606], ["O", 0.0347, 0.6365, 0.9944], ["O", 0.9836, 0.2854, 0.7913], ["O", 0.2154, 0.4935, 0.0269], ["Si", 0.9907, 0.5353, 0.6198], ["O", 0.5158, 0.6022, 0.5841], ["O", 0.8502, 0.8962, 0.3584], ["O", 0.1788, 0.3332, 0.4166], ["O", 0.6719, 0.7685, 0.5115], ["O", 0.1397, 0.9261, 0.1376], ["Si", 0.4849, 0.0681, 0.8468], ["Si", 0.7889, 0.9963, 0.284], ["Si", 0.5473, 0.8977, 0.6837], ["O", 0.6619, 0.5574, 0.4335], ["Si", 0.4882, 0.5524, 0.8981], ["O", 0.285, 0.7822, 0.3123], ["O", 0.574, 0.3322, 0.2728], ["O", 0.2521, 0.1308, 0.7665], ["O", 0.7678, 0.8726, 0.9582], ["Si", 0.4735, 0.2513, 0.3366], ["O", 0.8239, 0.5607, 0.2537], ["Si", 0.2942, 0.397, 0.9703], ["Si", 0.8667, 0.3551, 0.7705], ["Si", 0.589, 0.6611, 0.4799], ["O", 0.8612, 0.7514, 0.1396], ["O", 0.0621, 0.0312, 0.7243], ["O", 0.142, 0.2294, 0.2262], ["O", 0.4138, 0.3192, 0.4387], ["Si", 0.2856, 0.3009, 0.499], ["Sc", 0.4324, 0.1717, 0.0782], ["O", 0.476, 0.6472, 0.8001], ["Si", 0.6618, 0.2901, 0.1628], ["Si", 0.1696, 0.622, 0.0018], ["O", 0.1041, 0.551, 0.7041], ["Sc", 0.3395, 0.2772, 0.7602], ["O", 0.8208, 0.4049, 0.8958], ["O", 0.4911, 0.6923, 0.3834], ["O", 0.7654, 0.2803, 0.7163], ["Si", 0.6434, 0.885, 0.9065], ["O", 0.2736, 0.1642, 0.5201], ["O", 0.9733, 0.2273, 0.3652], ["O", 0.4456, 0.7819, 0.1761], ["Si", 0.1883, 0.6533, 0.7416], ["Sc", 0.3249, 0.9363, 0.0775], ["O", 0.2679, 0.0943, 0.1116], ["O", 0.4454, 0.9776, 0.746], ["Sc", 0.7764, 0.8975, 0.5219], ["O", 0.6563, 0.9644, 0.2613], ["O", 0.64, 0.9777, 0.6183], ["O", 0.2221, 0.3133, 0.8856], ["O", 0.7839, 0.3279, 0.4402], ["Si", 0.5356, 0.7232, 0.0881], ["Sc", 0.7442, 0.1185, 0.7189], ["Si", 0.2059, 0.0499, 0.4809], ["Sc", 0.9773, 0.8626, 0.2018], ["Sc", 0.9019, 0.7314, 0.958], ["Si", 0.1948, 0.6967, 0.2475], ["O", 0.7856, 0.1063, 0.368], ["O", 0.8576, 0.0617, 0.5978], ["O", 0.9856, 0.8796, 0.0036], ["O", 0.3676, 0.2166, 0.252], ["Sc", 0.0968, 0.1808, 0.8404], ["O", 0.0629, 0.7388, 0.2761], ["O", 0.0661, 0.0542, 0.4989], ["Si", 0.528, 0.0074, 0.2895], ["O", 0.9095, 0.7689, 0.7968], ["O", 0.3744, 0.325, 0.0523], ["O", 0.7839, 0.5887, 0.0204], ["O", 0.302, 0.6525, 0.664], ["O", 0.2489, 0.9517, 0.566], ["Sc", 0.0247, 0.5594, 0.3381], ["O", 0.615, 0.4975, 0.8934], ["O", 0.8963, 0.465, 0.6906], ["O", 0.4767, 0.6167, 0.0217], ["O", 0.8354, 0.0864, 0.8476], ["Si", 0.8366, 0.2342, 0.357], ["O", 0.3887, 0.4561, 0.878], ["O", 0.2129, 0.9248, 0.9274], ["Si", 0.4225, 0.7886, 0.3168], ["O", 0.7843, 0.2777, 0.2287], ["O", 0.8646, 0.0085, 0.1693], ["O", 0.6037, 0.1869, 0.1003], ["O", 0.4088, 0.0453, 0.9582], ["O", 0.0133, 0.4952, 0.4924], ["O", 0.9508, 0.8787, 0.5976]]}, "structure_after_r2scan": {"lattice_angstrom": [[11.538, -0.273, -0.31], [-0.273, 12.084, 0.317], [-0.31, 0.317, 11.166]], "sites_fractional": [["O", 0.192, 0.5821, 0.316], ["O", 0.2603, 0.0537, 0.3422], ["O", 0.11, 0.7655, 0.6891], ["O", 0.4485, 0.8215, 0.6213], ["Si", 0.4305, 0.6924, 0.6713], ["Si", 0.9878, 0.0068, 0.5797], ["Sc", 0.2323, 0.9926, 0.747], ["Si", 0.0984, 0.9583, 0.9996], ["O", 0.4652, 0.0215, 0.1868], ["O", 0.9315, 0.6649, 0.5712], ["O", 0.0392, 0.075, 0.9541], ["Si", 0.9681, 0.7587, 0.6663], ["O", 0.4775, 0.9009, 0.3824], ["O", 0.0421, 0.4159, 0.244], ["O", 0.6183, 0.8435, 0.7658], ["Si", 0.774, 0.6355, 0.1668], ["Sc", 0.7748, 0.4447, 0.4168], ["O", 0.2266, 0.7008, 0.1047], ["O", 0.3142, 0.3426, 0.6446], ["Sc", 0.8607, 0.0055, 0.9377], ["O", 0.4982, 0.1867, 0.8752], ["Si", 0.1008, 0.3178, 0.3217], ["O", 0.5724, 0.7969, 0.9943], ["Si", 0.7097, 0.4757, 0.9723], ["O", 0.2017, 0.6445, 0.8693], ["O", 0.6325, 0.0027, 0.9153], ["Si", 0.2612, 0.1498, 0.2336], ["O", 0.6657, 0.4126, 0.0935], ["O", 0.6411, 0.6658, 0.186], ["O", 0.5379, 0.1234, 0.3865], ["O", 0.0281, 0.6199, 0.0177], ["O", 0.9533, 0.2895, 0.7977], ["O", 0.2161, 0.4905, 0.0426], ["Si", 0.9641, 0.5362, 0.6046], ["O", 0.519, 0.6195, 0.6067], ["O", 0.8707, 0.9093, 0.3379], ["O", 0.203, 0.3592, 0.4186], ["O", 0.6808, 0.7584, 0.5014], ["O", 0.1374, 0.9364, 0.1412], ["Si", 0.5077, 0.0547, 0.8687], ["Si", 0.8002, 0.0038, 0.257], ["Si", 0.5442, 0.9158, 0.6646], ["O", 0.6618, 0.5417, 0.4609], ["Si", 0.472, 0.5662, 0.9044], ["O", 0.2905, 0.79, 0.3096], ["O", 0.5838, 0.3354, 0.3062], ["O", 0.2527, 0.1441, 0.7942], ["O", 0.7827, 0.8503, 0.9307], ["Si", 0.4844, 0.2453, 0.3541], ["O", 0.8281, 0.5545, 0.2715], ["Si", 0.2785, 0.4032, 0.9676], ["Si", 0.8374, 0.3591, 0.7738], ["Si", 0.5943, 0.6494, 0.4887], ["O", 0.8555, 0.7444, 0.1445], ["O", 0.0634, 0.0419, 0.6996], ["O", 0.1545, 0.229, 0.2367], ["O", 0.4221, 0.2906, 0.4638], ["Si", 0.2916, 0.296, 0.515], ["Sc", 0.4509, 0.171, 0.0676], ["O", 0.4585, 0.6733, 0.8143], ["Si", 0.667, 0.3118, 0.194], ["Si", 0.1643, 0.6135, 0.0076], ["O", 0.0913, 0.5468, 0.6768], ["Sc", 0.3532, 0.2783, 0.8035], ["O", 0.7975, 0.4125, 0.8979], ["O", 0.4899, 0.6807, 0.3863], ["O", 0.733, 0.2839, 0.7173], ["Si", 0.6502, 0.8688, 0.9026], ["O", 0.2319, 0.1719, 0.5242], ["O", 0.9954, 0.2513, 0.3917], ["O", 0.4565, 0.7882, 0.1787], ["Si", 0.1765, 0.6493, 0.7246], ["Sc", 0.322, 0.9407, 0.0948], ["O", 0.2769, 0.1028, 0.1037], ["O", 0.4733, 0.0077, 0.7357], ["Sc", 0.7625, 0.8996, 0.491], ["O", 0.6699, 0.9717, 0.3062], ["O", 0.6377, 0.9826, 0.5809], ["O", 0.1953, 0.3308, 0.8769], ["O", 0.7894, 0.2715, 0.482], ["Si", 0.5343, 0.712, 0.1011], ["Sc", 0.7562, 0.1434, 0.6418], ["Si", 0.2115, 0.0475, 0.4782], ["Sc", 0.9728, 0.8617, 0.1984], ["Sc", 0.9022, 0.7209, 0.9597], ["Si", 0.1965, 0.7008, 0.2491], ["O", 0.8274, 0.1246, 0.3017], ["O", 0.8661, 0.0613, 0.5395], ["O", 0.9859, 0.873, 0.9931], ["O", 0.3855, 0.2252, 0.2463], ["Sc", 0.0854, 0.1965, 0.8272], ["O", 0.063, 0.7355, 0.2651], ["O", 0.0721, 0.0147, 0.467], ["Si", 0.5353, 0.01, 0.3133], ["O", 0.9077, 0.7271, 0.7869], ["O", 0.3695, 0.3122, 0.0192], ["O", 0.7747, 0.5894, 0.0264], ["O", 0.2942, 0.6554, 0.6526], ["O", 0.2679, 0.9668, 0.5805], ["Sc", 0.0195, 0.5546, 0.3117], ["O", 0.5965, 0.5126, 0.8907], ["O", 0.8687, 0.4675, 0.682], ["O", 0.4641, 0.6085, 0.0401], ["O", 0.8239, 0.0688, 0.7823], ["Si", 0.8573, 0.2352, 0.3689], ["O", 0.3688, 0.4741, 0.8748], ["O", 0.2071, 0.9273, 0.9257], ["Si", 0.4309, 0.7868, 0.3238], ["O", 0.7968, 0.3256, 0.2649], ["O", 0.84, 0.9936, 0.1244], ["O", 0.6156, 0.2013, 0.1372], ["O", 0.4177, 0.0068, 0.9646], ["O", 0.9527, 0.4855, 0.4718], ["O", 0.9301, 0.876, 0.5977]]}, "run_times": ["r²SCAN and HSE06 on the channel's crystal in our DFT code (4 atoms): 11 s on 16 vCPUs (Intel Xeon).", "melt, quench and vibrations of the glass with PET-MAD, 6 runs (114 atoms): 978 to 2,525 s each on 4 vCPUs (AMD EPYC, Intel Xeon).", "r²SCAN relaxation of the glass in our DFT code, 6 runs (114 atoms): 125 to 663 s each on 16 vCPUs (AMD EPYC, Intel Xeon).", "levels of the glass in our DFT code, once with HSE06 and twice with dielectric-dependent PBE0, 6 runs (114 atoms): 268 to 544 s each on 16 vCPUs (AMD EPYC, Intel Xeon).", "melt and quench of the insulator on the channel with PET-MAD, 10 runs (291 atoms): 796 to 1,895 s each on 16 vCPUs (AMD EPYC, Intel Xeon).", "r²SCAN relaxation of the stack in our DFT code, 10 runs (381 atoms): 300 to 758 s each on 16 vCPUs (AMD EPYC)."]}